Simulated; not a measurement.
{"formula": "YTiB4", "space_group": "P6/mmm", "property": "Bader charges", "method": {"name": "r²SCAN, with Bader's analysis of the density", "program": "our DFT code", "known_error": "In our tests on over 100 crystals, our DFT code's and VASP's mean charges of an element differed by 0.01 e in the median, and by about 0.3 e at most, in perchlorates, where our DFT code's match a calculation with all the electrons."}, "notes": ["A Bader charge is not an oxidation state: in a salt it's usually smaller, and in an alloy it also counts how the atoms share the space.", "Our own script averages the atoms' charges, and gives any maximum of the density on a bond between two like atoms of a non-metal or metalloid to those atoms.", "Electrons between the atoms, as in an electride, count as an atom's unless the density has a maximum there."], "values": {"mean_charges_e": {"Y": 1.45, "Ti": 1.61, "B": -0.77}, "mean_basin_volumes_Å3": {"Y": 13.4, "Ti": 8.4, "B": 9.8}}, "structure": {"cell": {"a": 3.132, "c": 7.179}, "sites": [["Y", "1a", 0, 0, 0], ["Ti", "1b", 0, 0, 0.5], ["B", "4h", "1/3", "2/3", 0.2804]], "relaxed_in": "r²SCAN", "starting_structure": "a calculated one, made by putting other elements into a structure from the Materials Project or the Crystallography Open Database and relaxing it with the learned potential PET-OMat"}, "ground_state": {"method": "r²SCAN", "program": "our DFT code", "energy_above_hull_meV_per_atom": 28, "magnetic_order": "none"}, "run_times": {"this_property": ["Our DFT code, r²SCAN single point with Bader charges (6 atoms, 1,792 k-points): 9 s on 4 vCPUs (AMD EPYC)."]}}